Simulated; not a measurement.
{"formula": "MgPd12Ag3", "space_group": "P4/mmm", "property": "orbital make-up of the electronic states", "method": {"name": "r²SCAN, with Löwdin's projections of the states", "program": "our DFT code", "known_error": "In our tests on 61 crystals, our DFT code and VASP agreed within 0.05 eV on a centre and 1 point on a share nine times in ten, but another choice of orbitals often changes a share by 10 to 60% of itself, and typically moves a centre by 0.1 eV, or by 0.3 for an early metal's d and 0.7 for a metal's p."}, "notes": ["Our DFT code projects the states on free atoms' orbitals, made orthogonal by Löwdin's method, and our own script averages over energy, so counts and shares are approximate.", "A shell's centre is the mean energy of the middle 80% of its filled states, over all its element's atoms, and its marks are the means around their 10% and 90% points. Its count includes its share of the bonds, so a formally empty shell has one too.", "Energies are from the Fermi level, and states are counted down to −12 eV. A shell may have gaps between its marks, so its centre is a mean and needn't be a level. Weight in a distant band can pull a mark far out, and the centre too.", "Densities of states are of both spins, and are converged to about 5%, except beside narrow peaks and in dips. Those at the Fermi level are averaged over about 0.1 eV, so beside a steep edge they take in its tail.", "The rest of the states lies in shells that aren't named, such as most elements' outer s, or in no orbital, as between the atoms. Most metals' empty p shells aren't projected on, so their neighbours' counts and shares take in part of that weight."], "values": {"filled_shells": {"Pd 4d": {"electrons_per_atom": 9.4, "centre_eV": -2.35, "lower_mark_eV": -4.5, "upper_mark_eV": -0.6}, "Ag 4d": {"electrons_per_atom": 9.8, "centre_eV": -4.31, "lower_mark_eV": -5.3, "upper_mark_eV": -1.9}}, "states_at_the_fermi_level_per_eV_per_atom": 1.06, "mean_states_per_eV_per_atom_in_ranges_from_the_fermi_level": {"−1.5 to 0 eV": 1.72, "−0.3 to 0 eV": 1.04, "0 to 0.3 eV": 0.78, "0 to 1.5 eV": 0.36}, "shares_at_the_fermi_level_percent": {"Pd 4d": 88, "Ag 4d": 1, "the rest": 10}, "states_at_the_fermi_level_per_eV_per_atom_of_its_element": {"Pd 4d": 1.25, "Ag 4d": 0.08}}, "structure": {"cell": {"a": 3.954, "c": 15.72}, "sites": [["Mg", "1a", 0, 0, 0], ["Pd", "1c", 0.5, 0.5, 0], ["Pd", "1d", 0.5, 0.5, 0.5], ["Pd", "2h", 0.5, 0.5, 0.2486], ["Pd", "4i", 0, 0.5, 0.1227], ["Pd", "4i", 0, 0.5, 0.3745], ["Ag", "1b", 0, 0, 0.5], ["Ag", "2g", 0, 0, 0.2488]], "relaxed_in": "r²SCAN", "starting_structure": "a calculated one from the Alexandria database"}, "ground_state": {"method": "r²SCAN", "program": "our DFT code", "energy_above_hull_meV_per_atom": 19, "magnetic_order": "none"}, "notes_on_the_results": {"notes": ["Within 1.5 eV of the Fermi level the density of states, per eV and atom and averaged over about 0.1 eV, is highest (2.34) at −0.80 eV. Within 1.5 eV of the Fermi level it is lowest (0.20) at +0.65 eV."]}, "run_times": {"this_property": ["Our DFT code, r²SCAN single point with density of states (16 atoms, 243 k-points, 1,445-point k-mesh for the density of states): 25 s on 16 vCPUs (AMD EPYC)."]}}